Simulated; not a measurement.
{"film": "amorphous In–Ga–Zn oxide (In:Ga:Zn = 10:1:1)", "defect": "an oxygen vacancy", "method": "Plane-wave PAW DFT in VASP 6.6.1, with the potentials In_d, Ga_d_GW, Zn, O and H, at 450 eV, in a periodic amorphous cell of about 72 metal atoms, made self-consistent at the one k-point (¼, ¼, ¼). Each run begins with a rough one in PBEsol, which in a charged cell gives a BRMIX warning, as it starts from neutral atoms. Every run is a single point at a structure that r²SCAN relaxed in our DFT code, in a cell that a learned potential had quenched. A defect's structure is a minimum from a search about one site. It needn't be the lowest there, nor its charge the stable one. The cell has one defect for about 100 O, and a uniform background cancels any charge. Its O are matched to the perfect film's by the least movement, which also names any vacant site, and a distance from the defect is from the nearest of that site and its H. The O K edge is the absorption of X-rays by one O's 1s electron, in the dipole approximation, as the mean of three polarisations. The cell is made self-consistent, without spin, with a whole 1s electron or half of one taken from that O and from the cell, in the meta-GGA r²SCAN or LAK. With that density held, the empty levels are found at four special k-points. A line's energy is its level, plus the cost in total energy of the whole hole in the same functional, plus one constant for each method, which puts crystalline ZnO's highest peak at 537.6 eV, the median of seven published spectra, which span 1.1 eV. Lines are Gaussians, 1 eV wide at half height, and there are no vibrations or excitations of a second electron. Everything is for 528 to 548 eV. The edge is where the cross-section first reaches 0.25 Mb, the mean energy is weighted by it, and a peak is a maximum that stands out by 3% of the highest. An initial-state shift is the depth of r²SCAN's 1s level with no hole, less the mean in the perfect cell. For that, the levels of the half of the atoms that lie furthest from the defect are aligned with the perfect cell's. The O is the hydroxyl's, or at a vacancy the one within 4 Å whose level the vacancy changes most, up or down. It's compared with the O at the same site of the perfect film. A film's spectrum would be the mean over all its O. In, Ga and Zn count as bonded to O within 2.65, 2.35 and 2.5 Å, and to H within 2.45, 2.2 and 2.25, and H to O within 1.3.", "film's_making": "The film is modelled by 7 cubic, periodic and stoichiometric cells of 177 atoms, with no surface and no hydrogen of their own. A learned potential cooled each from a melt, at 30 K/ps from 1,900 to 700 K, at no pressure. Most compositions were cooled more slowly, but those like this one then tend to crystallise. 1 more of this film's cells was dropped for beginning to crystallise. r²SCAN relaxed the cells to zero pressure, though a cube keeps a shear stress of about 1 GPa, and aged them: it put a vacancy (neutral, and +2) or a proton at each O, or a hydride beside each metal atom, relaxed, undid that and relaxed again, and kept any form that was over 0.04 eV lower with no O–O or metal–metal bond. A wider search can still find lower ones. A sputtered or ALD film isn't made so, and its structure may differ.", "known_errors": "At three sites in r²SCAN with a whole hole, a 3×3×3 mesh in place of the four k-points changed the cross-section by 1% on average, and moved the edge and peaks by at most 0.1 eV, though a faint peak can come or go. No larger cell was tried, and no second code has repeated a spectrum.", "lab_check": "Six measured peaks of crystalline β-Ga₂O₃, In₂O₃ and Mg(OH)₂ were compared with our nearest ones. On the scale that we had fixed beforehand, from the highest peaks of ZnO and MgO, r²SCAN's with a whole hole were 1.0 eV off on average, or 30% of the peaks' spacing, which misses our bar of 15%. That matched different peaks of MgO, so after seeing the spectra we set the scale here on ZnO alone. On it the miss is 0.5 eV (15%) with a whole hole in either functional, which is no fresh test. Half a hole does as well on the oxides, but gives no separate first peak in the hydroxide. The heights weren't checked, and we found no measured spectrum of a film like these or of a defect.", "series": "O K edges: oxygen vacancies in amorphous In–Ga–Zn oxide (In:Ga:Zn = 10:1:1)", "cell": {"name": "cell 4, site 170, from a later search", "atoms_with_no_defect": "In60 Ga6 Zn6 O105", "side_Å": 13.36, "film's_density_g/cm³": 6.57}, "charge": "0", "metals_about_the_vacant_site_in_the_perfect_film": "In3", "atoms_within_4_Å_of_the_defect_or_described_below,_by_their_numbers_in_this_cell,_xyz_in_Å": "the vacant site: 0.00 0.00 0.00; O 73: -0.36 1.50 -0.79; O 77: -1.29 -1.29 -0.49; In 39: -1.93 0.82 0.42; In 57: 0.59 -2.09 0.04; In 53: -0.15 0.51 -2.70; O 111: 2.45 -1.49 0.80; O 78: -0.47 -2.30 1.97; O 95: -1.22 1.45 2.43; O 154: 1.22 -2.29 -1.93; O 144: -2.92 -0.53 1.69; O 175: -3.11 0.91 -1.44; O 151: 2.21 1.96 1.98; In 5: -2.46 -2.42 0.92; In 22: -2.66 -1.00 -2.23; O 97: 1.63 1.57 -2.81; Zn 69: 0.64 1.82 3.08; In 37: 0.15 3.55 -0.86; In 36: 3.16 1.44 -1.41; In 35: 3.01 0.06 2.28; O 109: 1.33 0.08 3.61", "about_this_form": ["In r²SCAN this form's highest filled level lies over the conduction edge or within 0.3 eV of it, so in a larger cell the band may take its electrons.", "The perfect film here is a lower form of the cell, to which the search for this defect led.", "The film doesn't go back once this defect is undone, so its changes include a lasting rearrangement."], "O": "atom 77", "is": "the most changed O within 4 Å", "neighbours_(and_how_many_O_each_metal_has)": "In at 2.11 Å (5 O), In at 2.15 Å (6 O), In at 2.23 Å (4 O), In at 2.38 Å (6 O)", "from_the_defect_Å": 1.89, "in_the_perfect_film": "Ga at 1.94 Å (5 O), In at 2.06 Å (5 O), In at 2.11 Å (6 O)", "moved_from_there_Å": 1.78, "initial-state_shift_in_r²SCAN_eV": 0.3, "of_which_the_change_from_the_perfect_film_eV": 0.79, "absorption_in_the_perfect_film": {"cross-section_in_Mb_at_every_0.5_eV_from_528_eV": {"r²SCAN, whole hole": "0.00 0.00 0.00 0.01 0.04 0.10 0.20 0.31 0.42 0.54 0.63 0.74 0.95 0.98 0.75 0.58 0.52 0.54 0.60 0.64 0.64 0.64 0.69 0.69 0.70 0.69 0.69 0.69 0.55 0.38 0.32 0.31 0.28 0.26 0.26 0.28 0.32 0.33 0.34 0.36 0.35", "r²SCAN, half a hole": "0.00 0.00 0.01 0.03 0.06 0.13 0.22 0.33 0.44 0.55 0.59 0.73 0.99 1.04 0.86 0.67 0.62 0.67 0.72 0.72 0.71 0.74 0.77 0.81 0.84 0.87 0.97 0.93 0.68 0.48 0.42 0.38 0.34 0.32 0.32 0.35 0.36 0.37 0.39 0.39 0.38", "LAK, whole hole": "0.00 0.00 0.00 0.01 0.05 0.12 0.22 0.31 0.40 0.51 0.59 0.70 0.93 0.98 0.75 0.58 0.52 0.53 0.59 0.63 0.62 0.61 0.65 0.66 0.67 0.65 0.65 0.66 0.56 0.39 0.31 0.30 0.27 0.25 0.26 0.28 0.32 0.33 0.35 0.36 0.34"}, "peaks_in_eV_(and_Mb)": {"r²SCAN, whole hole": "534.3 (1.01), 541.2 (0.70)", "r²SCAN, half a hole": "534.3 (1.06), 541.2 (0.98)", "LAK, whole hole": "534.3 (1.00), 540.1 (0.67)"}, "edge_eV": {"r²SCAN, whole hole": 531.21, "r²SCAN, half a hole": 531.13, "LAK, whole hole": 531.16}, "mean_energy_eV": {"r²SCAN, whole hole": 538.43, "r²SCAN, half a hole": 538.64, "LAK, whole hole": 538.42}}, "absorption_with_the_defect": {"cross-section_in_Mb_at_every_0.5_eV_from_528_eV": {"r²SCAN, whole hole": "0.00 0.00 0.00 0.01 0.05 0.17 0.31 0.46 0.60 0.78 0.96 0.97 0.82 0.65 0.53 0.41 0.35 0.37 0.42 0.50 0.59 0.71 0.79 0.72 0.62 0.58 0.57 0.55 0.51 0.49 0.50 0.48 0.41 0.38 0.39 0.36 0.32 0.31 0.32 0.32 0.33", "r²SCAN, half a hole": "0.00 0.00 0.01 0.06 0.14 0.23 0.36 0.50 0.64 0.88 1.13 1.14 0.98 0.79 0.58 0.45 0.43 0.46 0.52 0.59 0.72 0.85 0.84 0.77 0.71 0.70 0.70 0.67 0.65 0.65 0.62 0.54 0.49 0.48 0.45 0.40 0.37 0.37 0.37 0.38 0.39", "LAK, whole hole": "0.00 0.00 0.00 0.01 0.08 0.21 0.36 0.49 0.61 0.78 0.89 0.88 0.75 0.62 0.50 0.39 0.33 0.36 0.41 0.47 0.56 0.68 0.76 0.69 0.59 0.55 0.55 0.54 0.52 0.50 0.50 0.46 0.40 0.38 0.39 0.35 0.32 0.31 0.32 0.32 0.33"}, "peaks_in_eV_(and_Mb)": {"r²SCAN, whole hole": "533.3 (0.99), 539.0 (0.79)", "r²SCAN, half a hole": "533.2 (1.17), 538.7 (0.86)", "LAK, whole hole": "533.2 (0.90), 539.0 (0.76)"}, "edge_eV": {"r²SCAN, whole hole": 530.8, "r²SCAN, half a hole": 530.58, "LAK, whole hole": 530.64}, "mean_energy_eV": {"r²SCAN, whole hole": 538.39, "r²SCAN, half a hole": 538.38, "LAK, whole hole": 538.38}}, "change_from_the_perfect_film_eV": {"edge": {"r²SCAN, whole hole": -0.41, "r²SCAN, half a hole": -0.55, "LAK, whole hole": -0.52}, "mean energy": {"r²SCAN, whole hole": -0.04, "r²SCAN, half a hole": -0.26, "LAK, whole hole": -0.04}}, "run_times": ["r²SCAN ground state, with core levels and field gradients, in VASP, 2 runs (176 to 177 atoms): 838 to 1,197 s each on 16 vCPUs (AMD EPYC).", "r²SCAN single point with a core hole, and its absorption at that density, in VASP, 2 runs (176 to 177 atoms): 2,037 to 3,986 s each on 16 vCPUs (AMD EPYC, Intel Xeon).", "r²SCAN single point with half a core hole, and its absorption at that density, in VASP, 2 runs (176 to 177 atoms): 2,387 to 2,517 s each on 16 vCPUs (AMD EPYC, Intel Xeon).", "LAK single point with a core hole, and its absorption at that density, in VASP, 2 runs (176 to 177 atoms): 1,975 to 2,841 s each on 16 vCPUs (AMD EPYC, Intel Xeon).", "LAK ground state, with core levels and field gradients, in VASP, 2 runs (176 to 177 atoms): 660 to 770 s each on 16 vCPUs (AMD EPYC, Intel Xeon)."]}